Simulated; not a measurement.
{"formula": "Ba2Au5Si2", "space_group": "P4/mmm", "property": "Bader charges", "method": {"name": "r²SCAN, with Bader's analysis of the density", "program": "our DFT code", "known_error": "In our tests on over 100 crystals, our DFT code's and VASP's mean charges of an element differed by 0.01 e in the median, and by about 0.3 e at most, in perchlorates, where our DFT code's match a calculation with all the electrons."}, "notes": ["Sites are numbered by element in the order of the structure's list, and are given only where an element's atoms differ by 0.05 e or more.", "A Bader charge is not an oxidation state: in a salt it's usually smaller, and in an alloy it also counts how the atoms share the space.", "Our own script averages the atoms' charges, and gives any maximum of the density on a bond between two like atoms of a non-metal or metalloid to those atoms.", "Electrons between the atoms, as in an electride, count as an atom's unless the density has a maximum there.", "The values leave out spin–orbit coupling."], "structure": {"cell": {"a": 4.81, "c": 10.307}, "sites": [["Ba", "1a", 0, 0, 0], ["Ba", "1b", 0, 0, 0.5], ["Au", "1c", 0.5, 0.5, 0], ["Au", "4i", 0, 0.5, 0.274], ["Si", "2h", 0.5, 0.5, 0.2354]], "relaxed_in": "r²SCAN", "starting_structure": "a calculated one from the Alexandria database"}, "values": {"mean_charges_e": {"Ba": 1.42, "Au": -0.93, "Si": 0.91}, "charges_of_unlike_sites_e": {"Au1": -1.08, "Au2": -0.89}, "mean_basin_volumes_Å3": {"Ba": 27.6, "Au": 30.9, "Si": 14.4}}, "ground_state": {"method": "r²SCAN", "program": "our DFT code", "energy_above_hull_meV_per_atom": 67, "magnetic_order": "none"}, "run_times": {"this_property": ["Our DFT code, r²SCAN single point with Bader charges (9 atoms, 384 k-points): 27 s on 4 vCPUs (AMD EPYC)."]}}